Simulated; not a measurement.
{"formula": "Ta4CoAl", "space_group": "P4/mcc", "property": "relaxed structure and formation energy", "method": {"name": "r²SCAN", "program": "our DFT code", "known_error": "On alloys and other crystals with few anions or none in our tests, it missed measured formation enthalpies by 0.05 eV per atom and volumes by 1.5% on average. Its competing phases and elements may have used any of our builds. Put on one zero, their energies agreed within 0.13 meV per atom in nine of ten, but about one magnetic run in fifty ended in another state."}, "notes": ["A learned potential took the relaxation's first steps, and DFT finished it. No distortion of lower symmetry was looked for, except any that an order of spins or orbitals brings, so the crystal may be unstable against one.", "The values with spin–orbit coupling rest on a further run, with no atom moved. All the others leave it out. In our tests on six compounds, our DFT code and VASP differed by 0.01 eV per atom on average in the coupling's effect on the formation energy.", "The hull is built from a list of measured and predicted phases of these elements, in the same method. Most of those were relaxed by a learned potential and then loosely by DFT, which in a few left the potential's cell as it was.", "In our tests the cohesive energies of 22 transition metals missed by 0.4 eV per atom on average, and a compound carries its elements' errors in proportion.", "The states at the Fermi level are averaged over about 0.1 eV.", "The formation energy is relative to bcc Ta, ferromagnetic fcc Co (lower in r²SCAN than its usual form) and fcc Al.", "Our list of phases has no other structure of this formula, so none was compared.", "r²SCAN puts the magnetic metals Cr, Fe and Co too low in energy beside many of their compounds, so one that has been made can seem unstable, most of all where that element is among its competing phases. In our tests, the formation energies of CoSb, Co₂P, Zr₂Co, HfCo₂, FeGe, FeSi and Cr₃Si lay about 0.1 to 0.2 eV per atom above measured ones, but those of Pt's alloys with Cr or Fe (CrPt₃, FePt, FePt₃ and Fe₃Pt) lay about as far below."], "values": {"formation_energy_eV_per_atom": -0.197, "energy_above_hull_meV_per_atom": 53, "cohesive_energy_eV_per_atom": 6.89, "band_gap_eV": 0.0, "states_at_fermi_level_per_eV_per_atom": 0.89, "unenhanced_sommerfeld_coefficient_mJ_per_K2_per_mol_of_atoms": 2.09, "density_g_per_cm3": 13.71, "volume_Å3_per_atom": 16.35, "magnetic_order": "none", "formation_energy_with_spin_orbit_eV_per_atom": -0.207, "band_gap_with_spin_orbit_eV": 0.0, "states_at_fermi_level_with_spin_orbit_per_eV_per_atom": 0.94, "dimensions_of_bonding": 3, "is_polar": false, "nearest_neighbours_Å": {"Al–Al": 2.51, "Co–Co": 2.51, "Ta–Co": 2.57}, "neighbours": {"Ta": "2 Co at 2.57 Å, 2 Al at 2.77 Å and 11 Ta at 2.80 to 3.49 Å", "Co": "2 Co at 2.51 Å and 8 Ta at 2.57 Å", "Al": "2 Al at 2.51 Å (180° apart) and 8 Ta at 2.77 Å"}, "lowest_mixture_of_other_formulas": [{"formula": "Ta7Al", "space_group": "F4_132", "share_of_atoms": 0.667, "formation_energy_eV_per_atom": -0.124, "structure_is_from": "our own calculations"}, {"formula": "Co2TaAl", "space_group": "Fm-3m", "share_of_atoms": 0.333, "formation_energy_eV_per_atom": -0.5, "structure_is_from": "the Materials Project"}], "energy_above_that_mixture_meV_per_atom": 53}, "structure": {"cell": {"a": 6.25, "c": 5.023}, "sites": [["Ta", "8m", 0.144, 0.3282, 0], ["Co", "2a", 0, 0, 0.25], ["Al", "2c", 0.5, 0.5, 0.25]], "relaxed_in": "r²SCAN", "before_relaxation": {"source": "a calculated one from the Alexandria database", "space_group": "P4/mcc", "cell": {"a": 6.286, "c": 5.046}, "sites": [["Ta", "8m", 0.1443, 0.3285, 0], ["Co", "2a", 0, 0, 0.25], ["Al", "2c", 0.5, 0.5, 0.25]]}}, "notes_on_the_results": {"notes": ["No lower state came from starting with parallel or opposed spins."]}, "run_times": {"relaxation_and_ground_state": ["The learned potential PET-OMat, first guess at the structure, which DFT may not use (12 atoms): 11 s on 4 vCPUs (AMD EPYC).", "Our DFT code, r²SCAN single point, 9 runs (12 atoms): from 11 s (160 k-points, light settings) to 29 s (160 k-points, spin-polarised, light settings) on 4 vCPUs (AMD EPYC), summing to 2.6 min.", "Our DFT code, r²SCAN single point, 4 runs (24 atoms, spin-polarised, light settings): from 15 s (80 k-points) to 19 s (96 k-points) on 16 vCPUs (AMD EPYC), summing to 70 s.", "Our DFT code, r²SCAN relaxation (12 atoms, 180 k-points, 5 steps): 9 s on 16 vCPUs (AMD EPYC).", "Our DFT code, r²SCAN single point with band energies (12 atoms, 250 k-points, bands at 115 k-points): 7 s on 16 vCPUs (AMD EPYC).", "Our DFT code, r²SCAN single point with density of states (12 atoms, 108 k-points, 864-point k-mesh for the density of states): 16 s on 4 vCPUs (AMD EPYC).", "Our DFT code, r²SCAN+SOC single point with density of states (12 atoms, 108 k-points, 864-point k-mesh for the density of states): 20 s on 16 vCPUs (AMD EPYC).", "Together these used 41 vCPU-minutes."]}}